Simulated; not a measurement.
{"formula": "K2Cu(CO3)2", "space_group": "Fdd2", "property": "orbital make-up of the electronic states", "method": {"name": "r²SCAN+U (U = 3 eV on Cu), with Löwdin's projections of the states", "program": "our DFT code", "known_error": "In our tests on eleven compounds of Cr to Ni, VASP's U, which acts on other orbitals than our DFT code's, gave the d states 1 to 9 points more of the valence edge, in one made the lowest empty state another band's, and moved the d states' centre up by up to 0.4 eV and the anion's p down by up to 0.6 in the five where those were compared, while another choice of orbitals often changes a share by 10 to 60% of itself."}, "notes": ["Our DFT code projects the states on free atoms' orbitals, made orthogonal by Löwdin's method, and our own script averages over energy, so counts and shares are approximate.", "A shell's centre is the mean energy of the middle 80% of its filled states, over all its element's atoms, and its marks are the means around their 10% and 90% points. Its count includes its share of the bonds, so a formally empty shell has one too.", "What a shell has below the lowest energy that is counted, as in the 2s bands of N, O and F, is left out, so its count can be short.", "Energies are from the valence-band top, and states are counted down to −12 eV, or −17 for K 3p. A shell may have gaps between its marks, so its centre is a mean and needn't be a level. Weight in a distant band can pull a mark far out, and the centre too.", "The U lowers the filled states of the shell that it acts on and raises the empty ones, so these figures depend on its size.", "The shares of the highest filled and the lowest empty state are means over any states that are degenerate with them. Those within 0.3 eV can differ, since a flatter band nearby can outweigh that state.", "The rest of the states lies in shells that aren't named, such as most elements' outer s, or in no orbital, as between the atoms. Most metals' empty p shells aren't projected on, so their neighbours' counts and shares take in part of that weight.", "The remaining notes are on the crystal's structure and ground state.", "In our tests on ten oxides and oxychlorides of divalent Cu, the gap in r²SCAN with a U missed measured ones by 0.4 eV on average, and was from 1.0 too narrow to 0.4 too wide.", "r²SCAN+U can choose the wrong magnetic order, or give one to a crystal that really has none."], "caution": "The crystal's structure or ground state is in some doubt; see the notes after the results.", "values": {"filled_shells": {"K 3p": {"electrons_per_atom": 6.0, "centre_eV": -11.56, "lower_mark_eV": -11.7, "upper_mark_eV": -11.5}, "Cu 3d": {"electrons_per_atom": 9.2, "centre_eV": -3.46, "lower_mark_eV": -5.6, "upper_mark_eV": -1.7}, "C 2p": {"electrons_per_atom": 1.4, "centre_eV": -6.03, "lower_mark_eV": -7.0, "upper_mark_eV": -4.4}, "O 2p": {"electrons_per_atom": 4.8, "centre_eV": -3.22, "lower_mark_eV": -7.4, "upper_mark_eV": -0.5}}, "shares_within_0.3_eV_of_the_valence_band_top_percent": {"O 2p": 90, "Cu 3d": 8, "the rest": 2}, "shares_within_0.3_eV_of_the_conduction_band_bottom_percent": {"Cu 3d": 63, "O 2p": 30, "C 2p": 2, "the rest": 5}, "shares_of_the_highest_filled_state_percent": {"O 2p": 86, "Cu 3d": 11, "the rest": 2}, "shares_of_the_lowest_empty_state_percent": {"Cu 3d": 66, "O 2p": 26, "C 2p": 1, "the rest": 6}, "other_spins_edge_below_the_valence_band_top_eV": 0.09, "other_spins_edge_above_the_conduction_band_bottom_eV": 2.81, "top_and_bottom_have_opposite_spins": true}, "structure": {"cell": {"a": 11.38, "b": 17.725, "c": 6.112}, "sites": [["K", "16b", 0.0794, 0.2002, 0], ["Cu", "8a", 0, 0, 0.3085], ["C", "16b", 0.0813, 0.1268, 0.5099], ["O", "16b", 0.0607, 0.0888, 0.6793], ["O", "16b", 0.0818, 0.0958, 0.3166], ["O", "16b", 0.0997, 0.1996, 0.5169]], "relaxed_in": "r²SCAN+U (U = 3 eV on Cu)", "starting_structure": "a measured one from the Crystallography Open Database"}, "ground_state": {"method": "r²SCAN+U", "program": "our DFT code", "energy_above_hull_meV_per_atom": 0, "magnetic_order": "ferromagnetic"}, "notes_on_the_results": {"notes": ["The highest energy at which K 3p holds most of the states is −11.45 eV, and the next band begins 2.30 eV above that.", "The remaining notes are on the crystal's structure and ground state.", "The electrons with a U may settle in several states, and this is the lowest that a search found in this cell."]}, "run_times": {"this_property": ["Our DFT code, r²SCAN+U single point with density of states (22 atoms, 5×5×5 k-mesh, 11×11×11 k-mesh for the density of states, spin-polarised): 2.6 min on 16 vCPUs (AMD EPYC)."]}}